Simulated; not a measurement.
{"formula": "MnTi3O8", "space_group": "P6_3mc", "property": "magnetocrystalline anisotropy and orbital moments", "method": {"name": "r²SCAN with spin–orbit coupling, in the projected form, by second variation", "program": "dft", "known_error": "On insulators with first-row d³ or high-spin d⁵ ions in our tests, it missed the measured anisotropy by up to 0.35 meV per magnetic atom. On eight of those in the DFT code, second variation missed by up to 0.13 meV, which was half of that crystal's measured value, and gave the wrong sign for one with a tiny anisotropy. r²SCAN has no unique form for spins that can tilt. On 60 random magnets with small cells, in the DFT code but with older PAW data and coarser k-meshes, the spin–orbit part in its multicollinear form, which we trust less, differed from the projected form's by a median of 21%, and had the other sign for 6. In the projected form, second variation came within 10% of self-consistent runs for 56 of the 58 of those that had both."}, "notes": ["The anisotropy is for 0 K, and includes the dipolar energy. We haven't tested the orbital moments against measurements.", "The remaining notes are on the crystal's structure and ground state.", "In our tests on oxides, the gap in r²SCAN with a U missed measured ones by 0.5 eV on average, and was about as often too wide as too narrow.", "r²SCAN+U can choose the wrong magnetic order, or give one to a crystal that really has none."], "caution": "Some of these results are doubtful; see the notes after them.", "structure": {"cell": {"a": 5.908, "c": 8.728}, "sites": [["Mn", "2b", "1/3", "2/3", 0], ["Ti", "6c", 0.1667, 0.8333, 0.2766], ["O", "2a", 0, 0, 0.1702], ["O", "2b", "1/3", "2/3", 0.3876], ["O", "6c", 0.1738, 0.8262, 0.8774], ["O", "6c", 0.4726, 0.5274, 0.1381]], "relaxed_in": "r²SCAN+U (U = 1.7 eV on Mn and 1.4 eV on Ti)", "starting_structure": "a calculated one from the Alexandria database"}, "values": {"anisotropy_constant_MJ_per_m3": -0.099, "anisotropy_energy_meV_per_magnetic_atom": -0.082, "easy_plane_at_right_angles_to": "c", "direction_is_clear_of_the_known_error": false, "field_that_turns_it_out_of_the_plane_T": 0.94, "spin_magnetisation_T": 0.27, "orbital_moments_μB": {"spins along c": {"Mn": -0.013}, "spins along a": {"Mn": -0.014}}}, "ground_state": {"method": "r²SCAN+U", "program": "dft", "energy_above_hull_meV_per_atom": 101, "magnetic_order": "ferromagnetic"}, "notes_on_the_results": {"notes": ["Spin–orbit coupling is added to the collinear state by second variation. In r²SCAN the spin moments within atomic spheres are Mn 2.52 μB. This calculation leaves out the U, so its moments and gap differ from the ground state's. Without spin–orbit coupling, and on a rough k-mesh, the gap is about 2.4 eV.", "The spins come out lying in the plane at right angles to c. Along c they cost 0.082 meV per magnetic atom more, so K = −0.099 MJ/m³. In our tests on insulators semilocal functionals have missed by as much as this K, so which direction is easiest is in some doubt.", "In meV per magnetic atom, the energy along a less that along c is made of −0.082 from spin–orbit coupling in second variation and +0.001 from the dipolar fields between the atoms (without a sample's shape). Half the change in each element's spin–orbit energy is Mn −0.080, Ti +0.000, O −0.003. That splits what two elements cause together equally between them, and would add up to the first part if second order were exact.", "Orbital moments are means over a site's atoms, projected on orthogonalised (Löwdin) atomic orbitals, in second variation, and positive where parallel to the atom's spin.", "As a magnet it has no easy axis, and so no magnetic hardness.", "The dipolar part is summed over the spin density of the run without spin–orbit coupling. It leaves out each atom's field on itself, taking an atom to be all the points that lie nearest to it. With touching spheres as the atoms, it would be −0.003 meV per magnetic atom, in place of +0.001.", "In its projected form, r²SCAN sees the spin density only along the direction that is being tested, so a tilt of the spins away from that direction has no exchange field.", "The finest k-mesh has 384 points, with a smearing of 0.05 eV. The directions are compared by their free energies at that smearing. The PAW data and the cutoff, of 594 eV, are the defaults of the DFT code."]}, "run_times": {"this_property": ["r²SCAN single point (24 atoms, 48 k-points, spin-polarised): 15 s on 4 vCPUs (AMD EPYC).", "NumPy and SciPy, dipolar sum over the spin density: 13 s on 4 vCPUs (AMD EPYC).", "r²SCAN single point with force-theorem magnetic anisotropy, continued from the converged state (24 atoms, 48 k-points, 384-point k-mesh for the non-self-consistent bands, spin-polarised): 2.1 min on 4 vCPUs (AMD EPYC).", "Together these used 10 vCPU-minutes."]}}